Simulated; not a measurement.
{"formula": "La2SbTe3", "space_group": "P4/nmm", "property": "band gap", "method": {"name": "HSE06, without phonons or spin–orbit coupling, but for the values that name the coupling", "program": "dft", "known_error": "In our tests HSE06 closed several narrow gaps, of up to 0.3 eV, and an optical one of 0.75 eV. A zero can also be false where the real crystal has a lower symmetry."}, "notes": ["The calculation keeps the crystal's symmetry, so it could miss a gap that needs orbitals or charges to order, or atoms to pair."], "values": {"band_gap_eV": 0.0, "band_gap_with_spin_orbit_eV": 0.0}, "structure": {"origin_choice": 2, "cell": {"a": 4.469, "c": 18.903}, "sites": [["La", "2c", 0.25, 0.25, 0.1399], ["La", "2c", 0.25, 0.25, 0.6365], ["Sb", "2a", 0.75, 0.25, 0], ["Te", "2b", 0.75, 0.25, 0.5], ["Te", "2c", 0.25, 0.25, 0.3183], ["Te", "2c", 0.25, 0.25, 0.8118]], "relaxed_in": "r²SCAN+rVV10", "starting_structure": "a calculated one, made by putting other elements into a structure from the Materials Project or the Crystallography Open Database and relaxing it with the learned potential PET-OMat"}, "ground_state": {"method": "r²SCAN+rVV10", "program": "dft", "energy_above_hull_meV_per_atom": 7, "band_gap_eV": 0.0, "band_gap_with_spin_orbit_eV": 0.0, "magnetic_order": "none"}, "notes_on_the_results": {"notes": ["When HSE06 is made self-consistent with spin–orbit coupling, there is still no gap."]}, "run_times": {"this_property": ["HSE06 single point with band energies (12 atoms, 36 k-points, bands at 6 k-points): 99 s on 16 vCPUs (AMD EPYC).", "r²SCAN+SOC single point with band energies (12 atoms, 72 k-points, with a search for the band edges over many further k-points): 26 s on 16 vCPUs (AMD EPYC).", "HSE06+SOC single point with band energies (12 atoms, 36 k-points, bands at 3 k-points): 2.8 min on 32 vCPUs (AMD EPYC).", "r²SCAN single point, 2 runs (12 atoms): 13 s (32 k-points) and 39 s (256 k-points) on 4 vCPUs (Intel Xeon).", "r²SCAN single point with band energies (12 atoms, 243 k-points, bands at 77 k-points): 16 s on 16 vCPUs (AMD EPYC).", "Together these used 2.2 vCPU-hours."]}}